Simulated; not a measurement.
{"material": "Sb(0001) on Mo₂N(001) (anti-anatase structure)", "family": "metal films on conducting carbides and nitrides", "design": {"metal": "Sb(0001)", "substrate": "Mo2N(001)"}, "interface": "Sb(0001) on Mo₂N(001) (anti-anatase structure)", "metal_structure": "α-arsenic", "model": "A clean film on a clean face, at 0 K. It is strained to a common cell with at least six of its atoms to a layer, and never to a smaller one or a multiple of that, even where the two lattices match, so it usually meets the face at many different sites. The work of adhesion is the work to part them, or twice the metal's surface energy if that is less. The contact angle follows from it by the Young–Dupré equation.", "method": "r²SCAN+rVV10 with PAW at 450 eV, in the DFT code. The learned potential PET-MAD searched for the face's reconstruction and the film's placing, and DFT relaxed the lowest that it found, with the ceramic's lower half held and the film's outer layers rigid. There is no dipole correction. The metal's surface energy is for the film's own strain, by r²SCAN+rVV10, with its own PAW datasets and a smooth cutoff centred on 300 eV. The crystal was strained in the plane as the film is, and its planes' spacing was relaxed. A slab of eight such planes, with one cell in the plane and so no room to reconstruct, was relaxed along its normal, and counted from that crystal. Left free, its planes had moved sideways by under 0.5 Å. With no strain that method gives 0.29 J/m², against 0.30 at 450 eV in the DFT code. Each material's crystal, the ceramic's surface energy and an insulator's band edges were calculated once beforehand, and aren't among this design's timed runs. The crystals and edges are from the DFT code, and a surface energy whose method isn't given above is from the DFT code.", "check_against_measurements": {"summary": "The work of adhesion was compared with published wetting, mostly read at second hand (Samsonov 1980, Xiao 1996, Nicholas 1998, Frage 2002, and others). Nearly all is of liquid drops, whose works were divided by 0.78, the median ratio of the liquids' measured tensions to the calculated surface energies. Only six pairs on these crystals were scored, too few for a verdict. Changes between Ag, Cu, Co and Ni on TiN were 0.89 J/m² off, against 1.68 for predicting none. The one change of substrate was 2.7 J/m² off, against a single doubtful angle for Co on ZrN, so the least change is supported only for a change of metal. On TiN and TiC, Ag, Cu, Co and Sn came out 0.5 to 1.2 J/m² too high. Pairs that reacted in the laboratory or were disputed were left out, though some are allowed here, such as Co on TiC. The angle was not scored, and the height is unchecked. Those six are all on the rock salt structure. Two that were found later, Cu on Mo₂C and Ag on Ti₂SnC, were missed by 0.1 and 0.2 J/m². The second was calculated to wet fully, so its value is just twice silver's surface energy. The other structures are unchecked, as are films of Sb, Bi and compounds.", "properties": {"work of adhesion": {"bar": "missed, with an error in a change of 1.30 J/m² where at most 0.45 was allowed, on 4 independent changes where 8 were needed", "least_change_taken_as_resolved": "1.5 J/m²"}}}, "caution": "Some of these results are doubtful; see the notes after them.", "work_of_adhesion_J_per_m2": 0.45, "work_to_part_J_per_m2": 1.41, "work_to_part_before_sides_relax_J_per_m2": 1.74, "work_to_part_by_PET_MAD_J_per_m2": 0.9, "given_back_as_sides_relax_J_per_m2": {"film": 0.18, "ceramic": 0.15}, "contact_angle_degrees": 0, "metal_surface_energy_J_per_m2": 0.22, "ceramic_surface_energy_mean_of_both_faces_J_per_m2": 2.3, "first_layer_above_highest_ceramic_atom_angstrom": 2.35, "first_layer_to_nearest_ceramic_atom": {"Sb–Mo": {"least_angstrom": 2.8, "mean_angstrom": 2.85, "film_atoms": 6, "film_atoms_near_the_least": 6, "near_means_within_angstrom": 0.35}, "Sb–N": {"least_angstrom": 2.71, "mean_angstrom": 3.13, "film_atoms": 6, "film_atoms_near_the_least": 2, "near_means_within_angstrom": 0.35}}, "in_the_top_angstrom_of_a_cell_of_the_bare_face": "1 N and 2 Mo", "area_angstrom2": 90.2, "film_principal_strains": [-0.0185, -0.0555], "angle_as_laid_between_film_shortest_in_plane_bond_and_face_shortest_repeat_degrees": 0.0, "k_mesh": [6, 1, 1], "crystals": ["Mo₂N is indexed in I41/amd, with a = 4.248 Å, c = 7.903 Å, as DFT relaxed it. It started from the Crystallography Open Database's entry 1541975, which PET-MAD relaxed first.", "Sb is indexed in R-3m, with a = 4.328 Å, c = 11.344 Å, as DFT relaxed it. It started from the Crystallography Open Database's entry 9009655, which PET-MAD relaxed first."], "structure_relaxed_by_PET_MAD": {"cell_angstrom": [[4.248, 0.0, 0.0], [0.0, 21.239, 0.0], [0.0, 0.0, 33.219]], "elements": ["Mo", "Mo", "Mo", "Mo", "Mo", "N", "N", "N", "N", "N", "Mo", "Mo", "Mo", "Mo", "Mo", "Mo", "Mo", "Mo", "Mo", "Mo", "N", "N", "N", "N", "N", "Mo", "Mo", "Mo", "Mo", "Mo", "Mo", "Mo", "Mo", "Mo", "Mo", "N", "N", "N", "N", "N", "Mo", "Mo", "Mo", "Mo", "Mo", "Mo", "Mo", "Mo", "Mo", "Mo", "N", "N", "N", "N", "N", "Mo", "Mo", "Mo", "Mo", "Mo", "Mo", "Mo", "Mo", "Mo", "Mo", "N", "N", "N", "N", "N", "Mo", "Mo", "Mo", "Mo", "Mo", "Mo", "Mo", "Mo", "Mo", "Mo", "N", "N", "N", "N", "N", "Mo", "Mo", "Mo", "Mo", "Mo", "Sb", "Sb", "Sb", "Sb", "Sb", "Sb", "Sb", "Sb", "Sb", "Sb", "Sb", "Sb", "Sb", "Sb", "Sb", "Sb", "Sb", "Sb", "Sb", "Sb", "Sb", "Sb", "Sb", "Sb", "Sb", "Sb", "Sb", "Sb", "Sb", "Sb", "Sb", "Sb", "Sb", "Sb", "Sb", "Sb"], "positions_angstrom": [[0.012, 0.001, 5.77], [0.012, 4.249, 5.77], [0.012, 8.496, 5.77], [0.012, 12.744, 5.77], [0.012, 16.992, 5.77], [4.247, 2.123, 5.5], [4.247, 6.371, 5.5], [4.247, 10.618, 5.5], [4.247, 14.866, 5.5], [4.247, 19.114, 5.5], [2.124, 2.125, 5.861], [2.124, 6.373, 5.861], [2.124, 10.621, 5.861], [2.124, 14.868, 5.861], [2.124, 19.116, 5.861], [2.127, 21.237, 7.546], [2.127, 4.246, 7.546], [2.127, 8.494, 7.546], [2.127, 12.741, 7.546], [2.127, 16.989, 7.546], [4.247, 21.238, 7.765], [4.247, 4.247, 7.765], [4.247, 8.495, 7.765], [4.247, 12.742, 7.765], [4.247, 16.99, 7.765], [4.241, 2.124, 7.66], [4.241, 6.371, 7.66], [4.241, 10.619, 7.66], [4.241, 14.867, 7.66], [4.241, 19.114, 7.66], [2.124, 2.124, 9.612], [2.124, 6.372, 9.612], [2.124, 10.619, 9.612], [2.124, 14.867, 9.612], [2.124, 19.115, 9.612], [2.124, 0.0, 9.722], [2.124, 4.248, 9.722], [2.124, 8.496, 9.722], [2.124, 12.743, 9.722], [2.124, 16.991, 9.722], [0.0, 0.0, 9.832], [0.0, 4.248, 9.832], [0.0, 8.496, 9.832], [0.0, 12.743, 9.832], [0.0, 16.991, 9.832], [-0.003, 2.123, 11.501], [0.006, 6.376, 11.492], [0.007, 10.616, 11.506], [0.005, 14.866, 11.482], [-0.002, 19.114, 11.501], [2.117, 2.118, 11.701], [2.124, 6.361, 11.714], [2.124, 10.612, 11.699], [2.124, 14.858, 11.717], [2.117, 19.102, 11.699], [2.117, -0.005, 11.772], [2.138, 4.247, 11.788], [2.146, 8.484, 11.769], [2.143, 12.747, 11.771], [2.138, 16.978, 11.79], [4.179, -0.009, 13.685], [4.225, 4.26, 13.743], [4.232, 8.479, 13.693], [4.235, 12.759, 13.744], [4.224, 16.968, 13.725], [-0.034, 2.129, 13.584], [0.009, 6.356, 13.558], [0.013, 10.621, 13.595], [0.01, 14.862, 13.538], [-0.034, 19.098, 13.585], [2.114, 2.124, 13.835], [2.154, 6.348, 13.863], [2.147, 10.64, 13.822], [2.152, 14.861, 13.866], [2.116, 19.1, 13.826], [1.957, 21.257, 15.602], [2.135, 4.18, 15.626], [2.121, 8.559, 15.595], [2.119, 12.638, 15.656], [2.134, 17.076, 15.62], [-0.226, -0.022, 15.747], [-0.003, 4.238, 15.862], [-0.032, 8.504, 15.772], [-0.032, 12.734, 15.834], [-0.002, 16.967, 15.837], [4.332, 2.106, 15.605], [4.386, 6.384, 15.645], [4.32, 10.623, 15.626], [4.374, 14.839, 15.635], [4.34, 19.1, 15.604], [2.375, 17.989, 18.266], [4.579, 35.792, 18.373], [2.427, 24.925, 18.379], [4.923, 21.452, 18.376], [2.212, 31.772, 17.692], [4.619, 28.263, 18.419], [4.52, 16.879, 19.954], [2.448, 34.244, 19.502], [4.622, 23.81, 19.991], [2.698, 20.311, 19.988], [4.416, 30.847, 19.638], [2.486, 27.264, 20.065], [4.641, 19.151, 22.428], [2.518, 15.612, 22.428], [4.641, 26.231, 22.428], [2.518, 22.691, 22.428], [4.641, 33.31, 22.428], [2.518, 29.771, 22.428], [2.518, 17.971, 23.938], [4.641, 35.67, 23.938], [2.518, 25.051, 23.938], [4.641, 21.511, 23.938], [2.518, 32.13, 23.938], [4.641, 28.591, 23.938], [4.641, 16.792, 26.209], [2.518, 34.49, 26.209], [4.641, 23.871, 26.209], [2.518, 20.331, 26.209], [4.641, 30.951, 26.209], [2.518, 27.411, 26.209], [4.641, 19.151, 27.719], [2.518, 15.612, 27.719], [4.641, 26.231, 27.719], [2.518, 22.691, 27.719], [4.641, 33.31, 27.719], [2.518, 29.771, 27.719]]}, "structure_relaxed_by_DFT": {"cell_angstrom": [[4.248, 0.0, 0.0], [0.0, 21.239, 0.0], [0.0, 0.0, 33.219]], "elements": ["Mo", "Mo", "Mo", "Mo", "Mo", "N", "N", "N", "N", "N", "Mo", "Mo", "Mo", "Mo", "Mo", "Mo", "Mo", "Mo", "Mo", "Mo", "N", "N", "N", "N", "N", "Mo", "Mo", "Mo", "Mo", "Mo", "Mo", "Mo", "Mo", "Mo", "Mo", "N", "N", "N", "N", "N", "Mo", "Mo", "Mo", "Mo", "Mo", "Mo", "Mo", "Mo", "Mo", "Mo", "N", "N", "N", "N", "N", "Mo", "Mo", "Mo", "Mo", "Mo", "Mo", "Mo", "Mo", "Mo", "Mo", "N", "N", "N", "N", "N", "Mo", "Mo", "Mo", "Mo", "Mo", "Mo", "Mo", "Mo", "Mo", "Mo", "N", "N", "N", "N", "N", "Mo", "Mo", "Mo", "Mo", "Mo", "Sb", "Sb", "Sb", "Sb", "Sb", "Sb", "Sb", "Sb", "Sb", "Sb", "Sb", "Sb", "Sb", "Sb", "Sb", "Sb", "Sb", "Sb", "Sb", "Sb", "Sb", "Sb", "Sb", "Sb", "Sb", "Sb", "Sb", "Sb", "Sb", "Sb", "Sb", "Sb", "Sb", "Sb", "Sb", "Sb"], "positions_angstrom": [[0.012, 0.001, 5.77], [0.012, 4.249, 5.77], [0.012, 8.496, 5.77], [0.012, 12.744, 5.77], [0.012, 16.992, 5.77], [4.247, 2.123, 5.5], [4.247, 6.371, 5.5], [4.247, 10.618, 5.5], [4.247, 14.866, 5.5], [4.247, 19.114, 5.5], [2.124, 2.125, 5.861], [2.124, 6.373, 5.861], [2.124, 10.621, 5.861], [2.124, 14.868, 5.861], [2.124, 19.116, 5.861], [2.127, 21.237, 7.546], [2.127, 4.246, 7.546], [2.127, 8.494, 7.546], [2.127, 12.741, 7.546], [2.127, 16.989, 7.546], [4.247, 21.238, 7.765], [4.247, 4.247, 7.765], [4.247, 8.495, 7.765], [4.247, 12.742, 7.765], [4.247, 16.99, 7.765], [4.241, 2.124, 7.66], [4.241, 6.371, 7.66], [4.241, 10.619, 7.66], [4.241, 14.867, 7.66], [4.241, 19.114, 7.66], [2.124, 2.124, 9.612], [2.124, 6.372, 9.612], [2.124, 10.619, 9.612], [2.124, 14.867, 9.612], [2.124, 19.115, 9.612], [2.124, 0.0, 9.722], [2.124, 4.248, 9.722], [2.124, 8.496, 9.722], [2.124, 12.743, 9.722], [2.124, 16.991, 9.722], [0.0, 0.0, 9.832], [0.0, 4.248, 9.832], [0.0, 8.496, 9.832], [0.0, 12.743, 9.832], [0.0, 16.991, 9.832], [-0.008, 2.124, 11.493], [0.001, 6.366, 11.478], [0.002, 10.612, 11.497], [0.002, 14.865, 11.474], [-0.007, 19.116, 11.486], [2.114, 2.11, 11.718], [2.123, 6.339, 11.728], [2.124, 10.602, 11.703], [2.125, 14.849, 11.736], [2.115, 19.083, 11.706], [2.116, -0.018, 11.789], [2.118, 4.23, 11.802], [2.134, 8.463, 11.79], [2.129, 12.741, 11.781], [2.117, 16.958, 11.798], [4.212, -0.026, 13.613], [4.249, 4.244, 13.744], [4.246, 8.45, 13.626], [4.245, 12.742, 13.713], [4.247, 16.952, 13.701], [-0.014, 2.115, 13.578], [0.01, 6.328, 13.546], [0.004, 10.599, 13.576], [0.005, 14.846, 13.535], [-0.022, 19.084, 13.57], [2.109, 2.104, 13.856], [2.139, 6.328, 13.873], [2.133, 10.612, 13.809], [2.14, 14.857, 13.887], [2.108, 19.062, 13.831], [2.004, 21.223, 15.558], [2.148, 4.188, 15.606], [2.127, 8.537, 15.54], [2.126, 12.632, 15.591], [2.138, 17.025, 15.573], [-0.18, -0.067, 15.653], [0.039, 4.214, 15.832], [-0.01, 8.487, 15.664], [-0.011, 12.748, 15.784], [0.025, 16.931, 15.78], [4.253, 2.059, 15.616], [4.307, 6.378, 15.649], [4.279, 10.636, 15.62], [4.316, 14.823, 15.655], [4.26, 19.057, 15.608], [2.482, 18.124, 18.131], [4.59, 35.803, 18.428], [2.494, 25.15, 18.389], [4.974, 21.632, 18.161], [2.18, 31.759, 17.614], [4.667, 28.477, 18.37], [4.579, 16.998, 19.864], [2.472, 34.294, 19.625], [4.672, 23.927, 19.883], [2.775, 20.468, 19.809], [4.443, 31.024, 19.708], [2.522, 27.47, 20.038], [4.639, 19.245, 22.266], [2.515, 15.705, 22.266], [4.639, 26.325, 22.266], [2.515, 22.785, 22.266], [4.639, 33.404, 22.266], [2.515, 29.864, 22.266], [2.515, 18.065, 23.777], [4.639, 35.764, 23.777], [2.515, 25.145, 23.777], [4.639, 21.605, 23.777], [2.515, 32.224, 23.777], [4.639, 28.684, 23.777], [4.639, 16.885, 26.048], [2.515, 34.584, 26.048], [4.639, 23.965, 26.048], [2.515, 20.425, 26.048], [4.639, 31.044, 26.048], [2.515, 27.504, 26.048], [4.639, 19.245, 27.558], [2.515, 15.705, 27.558], [4.639, 26.325, 27.558], [2.515, 22.785, 27.558], [4.639, 33.404, 27.558], [2.515, 29.864, 27.558]]}, "work_of_adhesion_is_capped": "The calculated work to part is larger than the metal's own work of cohesion, so the work of adhesion is the latter. The work to part is the interface's, and a margin of under about 0.1 J/m² doesn't settle which would break first.", "notes_on_the_results": {"warnings": ["To fit the cell, the film's area is reduced by over 5%. The metal's surface energy is that strained film's. The comparison with measurements used unstrained ones, so it doesn't test this one.", "The work to part, the contact angle and any cap on the work of adhesion are the strained film's too. A thick film or a drop would shed the strain, and its values would need a less strained cell."]}, "run_times": ["search of a film's placings with PET-MAD (126 atoms): 123 s on 16 vCPUs (AMD EPYC).", "r²SCAN+rVV10 relaxation of a slab, 5 runs (36 to 126 atoms): 18 to 636 s each on 16 vCPUs (AMD EPYC).", "r²SCAN+rVV10 relaxation of a metal's crystal and slab, 4 runs (8 atoms): 15 to 34 s each on 16 vCPUs (AMD EPYC, Intel Xeon)."]}